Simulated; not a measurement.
{"formula": "NH4V3O8", "space_group": "P2_1/m", "property": "Bader charges", "method": {"name": "r²SCAN+rVV10, with Bader's analysis of the density", "program": "our DFT code", "known_error": "In our tests on over 100 crystals, our DFT code's and VASP's mean charges of an element differed by 0.01 e in the median, and by about 0.3 e at most, in perchlorates, where our DFT code's match a calculation with all the electrons."}, "notes": ["Sites are numbered by element in the order of the structure's list, and are given only where an element's atoms differ by 0.05 e or more.", "A Bader charge is not an oxidation state: in a salt it's usually smaller, and in an alloy it also counts how the atoms share the space.", "Our own script averages the atoms' charges, and gives any maximum of the density on a bond between two like atoms of a non-metal or metalloid to those atoms.", "The remaining notes are on the crystal's structure and ground state.", "In our tests on thirteen oxides of pentavalent V, the gap in r²SCAN was from 13% narrower than the measured one to 30% wider, and more often wider."], "values": {"mean_charges_e": {"N": -1.15, "H": 0.5, "V": 2.29, "O": -0.97}, "charges_of_unlike_sites_e": {"O1": -1.13, "O2": -0.79, "O3": -0.99, "O4": -1.12, "O5": -0.81}, "mean_basin_volumes_Å3": {"N": 14.9, "H": 2.7, "V": 6.7, "O": 14.4}}, "structure": {"cell": {"a": 4.939, "b": 8.388, "c": 7.86, "beta": 98.58}, "sites": [["N", "2e", 0.0881, 0.25, 0.4219], ["H", "2e", 0.167, 0.25, 0.5514], ["H", "2e", 0.2516, 0.25, 0.3561], ["H", "4f", 0.0332, 0.6522, 0.6105], ["V", "2e", 0.0671, 0.25, 0.9258], ["V", "4f", 0.4498, 0.5536, 0.1838], ["O", "2e", 0.3985, 0.25, 0.7455], ["O", "2e", 0.8722, 0.25, 0.0695], ["O", "4f", 0.1256, 0.5993, 0.2302], ["O", "4f", 0.3156, 0.0882, 0.9963], ["O", "4f", 0.4105, 0.5649, 0.6702]], "relaxed_in": "r²SCAN+rVV10", "starting_structure": "a measured one from the Crystallography Open Database"}, "ground_state": {"method": "r²SCAN+rVV10", "program": "our DFT code", "energy_above_hull_meV_per_atom": 24, "magnetic_order": "none"}, "run_times": {"this_property": ["Our DFT code, r²SCAN+rVV10 single point with Bader charges (32 atoms, 144 k-points): 20 s on 16 vCPUs (AMD EPYC)."]}}